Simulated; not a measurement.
{"formula": "Sc4SbPSe2", "space_group": "P2/m", "property": "plasma frequency and Fermi velocity", "method": {"name": "r²SCAN", "program": "The DFT code and BoltzTraP2 26.3.1", "known_error": "In our tests on 28 metals, its plasma frequencies missed the measured ones by 13% in the median and were mostly too high, most of all in the magnets Fe and FeSn, at 1.7 and 2.6 times the measured."}, "notes": ["BoltzTraP2 interpolated the bands from 871 irreducible k-points. The sums over the Fermi surface are at 300 K, without spin–orbit coupling. The plasma frequency is Drude's, unscreened. All electrons are taken to have one mean free path λ, which isn't calculated. Correlations that make electrons heavier are left out."], "structure": {"cell": {"a": 6.779, "b": 3.893, "c": 6.84, "beta": 109.23}, "sites": [["Sc", "2m", 0.2345, 0, 0.7267], ["Sc", "2n", 0.2474, 0.5, 0.2707], ["Sb", "1a", 0, 0, 0], ["P", "1f", 0, 0.5, 0.5], ["Se", "1e", 0.5, 0.5, 0], ["Se", "1g", 0.5, 0, 0.5]], "relaxed_in": "r²SCAN", "starting_structure": "a calculated one from the Alexandria database"}, "values": {"plasma_frequency_eV": 3.77, "rms_fermi_velocity_1e5_m_per_s": 5.02, "resistivity_times_mean_free_path_1e-16_ohm_m2": 18.3, "lowest_plasma_frequency_eV": 3.2, "highest_plasma_frequency_eV": 4.04, "resistivity_times_mean_free_path_along_best_axis_1e-16_ohm_m2": 15.8, "resistivity_times_mean_free_path_along_worst_axis_1e-16_ohm_m2": 24.7}, "ground_state": {"method": "r²SCAN", "program": "dft", "energy_above_hull_meV_per_atom": 58, "magnetic_order": "none"}, "notes_on_the_results": {"notes": ["The plasma frequency is 4.04 eV along b, 4.01 at 5° from a and 3.20 at 5° from the normal to the ab plane, with a root mean square of 3.77. On their own k-mesh, these sums have 0.46 states per eV and atom at the Fermi level.", "The resistivity times λ is 15.8 × 10⁻¹⁶ Ω m² along b, 16.5 at 4° from a and 24.7 at 4° from the normal to the ab plane, with a harmonic mean of 18.3."]}, "run_times": {"this_property": ["r²SCAN single point with band energies, 5 runs (8 atoms, 250 k-points): from 10 s (bands at 126 k-points) to 17 s (bands at 871 k-points) on 16 vCPUs (AMD EPYC), summing to 64 s.", "BoltzTraP2, band interpolation and Boltzmann transport, 3 runs (8 atoms, 4 bands): from 4 s (126 irreducible k-points) to 7 s (871 irreducible k-points) on 4 vCPUs (AMD EPYC), summing to 15 s.", "Together these used 18 vCPU-minutes."]}}